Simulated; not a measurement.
{"formula": "K2Zn2MnS4", "space_group": "C2/m", "property": "relaxed structure and formation energy", "method": {"name": "r²SCAN", "program": "dft", "known_error": "On compounds other than oxides and halides in our tests, it missed measured formation enthalpies by 0.06 eV per atom and volumes by 1.6% on average. Its competing phases and elements may have used any of our builds. Put on one zero, their energies agreed within 0.13 meV per atom in nine of ten, but about one magnetic run in fifty ended in another state."}, "notes": ["A learned potential took the relaxation's first steps, and DFT finished it. No distortion of lower symmetry was looked for, except any that an order of spins or orbitals brings, so the crystal may be unstable against one.", "The hull is built from a list of measured and predicted phases of these elements, in the same method. Most of those were relaxed by a learned potential and then loosely by DFT, which in a few left the potential's cell as it was.", "In our tests the cohesive energies of 22 transition metals missed by 0.4 eV per atom on average, and a compound carries its elements' errors in proportion.", "A label such as S1 counts that element's sites, in the structure's order.", "Our list of phases has no other structure of this formula, so none was compared.", "Its gap is called direct or indirect in the zone of the magnetic cell, which is twice as large as the crystal's primitive cell and folds its bands.", "r²SCAN can choose the wrong magnetic order, or give one to a crystal that really has none."], "caution": "Some of these results are doubtful; see the notes after them.", "values": {"formation_energy_eV_per_atom": -1.157, "energy_above_hull_meV_per_atom": 40, "cohesive_energy_eV_per_atom": 3.34, "band_gap_eV": 1.86, "gap_is_direct": true, "least_direct_gap_eV": 1.86, "density_g_per_cm3": 3.26, "volume_Å3_per_atom": 22.18, "magnetic_order": "antiferromagnetic", "kind_of_order_is_decided_in_this_method": true, "net_moment_μB_per_formula_unit": 0.0, "dimensions_of_bonding": 3, "is_polar": false, "nearest_neighbours_Å": {"Zn–S": 2.28, "Mn–S": 2.57, "K–S": 3.26}, "neighbours": {"K": "7 S (3 at 3.26 and 4 at 3.30 Å)", "Zn": "4 S (1 at 2.28, 2 at 2.35 and 1 at 2.47 Å) [ZnS₄ tetrahedron, angles 103 to 115°]", "Mn": "6 S (4 at 2.57 and 2 at 3.03 Å) [MnS₆ octahedron, uneven bonds, angles 85 to 95°]", "S1": "3 Zn (2 at 2.35 and 1 at 2.47 Å), 1 Mn at 3.03 Å and 3 K (1 at 3.26 and 2 at 3.30 Å)", "S2": "1 Zn at 2.28 Å, 2 Mn at 2.57 Å and 4 K (2 at 3.26 and 2 at 3.30 Å)"}, "shortest_distances_of_other_pairs_Å": {"Zn–Zn": 3.01, "Zn–Mn": 3.22, "K–K": 3.57, "K–Zn": 3.68, "K–Mn": 3.8, "Mn–Mn": 3.81}, "lowest_mixture_of_other_formulas": [{"formula": "K2Zn3S4", "space_group": "Ibam", "share_of_atoms": 0.667, "formation_energy_eV_per_atom": -1.145, "structure_is_from": "the Materials Project"}, {"formula": "K2Mn3S4", "space_group": "P2/c", "share_of_atoms": 0.333, "formation_energy_eV_per_atom": -1.301, "structure_is_from": "the Materials Project"}], "energy_above_that_mixture_meV_per_atom": 40}, "structure": {"cell": {"a": 15.022, "b": 3.807, "c": 7.348, "beta": 108.2}, "sites": [["K", "4i", 0.1232, 0, 0.537], ["Zn", "4i", 0.3297, 0, 0.0141], ["Mn", "2a", 0, 0, 0], ["S", "4i", 0.211, 0, 0.1828], ["S", "4i", 0.4789, 0, 0.2188]], "relaxed_in": "r²SCAN", "before_relaxation": {"source": "a calculated one from the Alexandria database", "space_group": "C2/m", "cell": {"a": 15.17, "b": 3.828, "c": 7.387, "beta": 107.91}, "sites": [["K", "4i", 0.1234, 0, 0.5362], ["Zn", "4i", 0.3302, 0, 0.013], ["Mn", "2a", 0, 0, 0], ["S", "4i", 0.2118, 0, 0.1843], ["S", "4i", 0.4793, 0, 0.2167]]}}, "notes_on_the_results": {"notes": ["Through its 4 S, Zn shares edges with 2 Zn and 2 Mn, and corners with 2 Zn (Zn–S–Zn 108°) and 1 Mn. Through its 6 S, Mn shares edges with 4 Zn and 2 Mn, and corners with 2 Zn. That count leaves out K.", "The formation energy is relative to bcc K, hcp Zn, antiferromagnetic δ-Mn (lower in r²SCAN than its usual form) and orthorhombic S₈.", "Without a U, the gap in r²SCAN of a compound with moments on an open d shell can be several times too narrow."]}, "run_times": {"relaxation_and_ground_state": ["The learned potential PET-OMat, first guess at the structure, which DFT may not use (9 atoms): 13 s on 4 vCPUs (AMD EPYC).", "r²SCAN single point, 8 runs (spin-polarised): from 11 s (9 atoms, 60 k-points, light settings) to 48 s (18 atoms, 36 k-points, light settings) on 4 vCPUs (Intel Xeon), summing to 3.8 min.", "r²SCAN single point, 5 runs (spin-polarised): from 7 s (9 atoms, 200 k-points) to 19 s (18 atoms, 120 k-points) on 16 vCPUs (Intel Xeon), summing to 57 s.", "r²SCAN relaxation (9 atoms, 60 k-points, spin-polarised, 5 steps): 17 s on 16 vCPUs (Intel Xeon).", "r²SCAN single point with band energies, 2 runs (18 atoms, 120 k-points, spin-polarised): 26 s (bands at 21 k-points) and 28 s (bands at 63 k-points) on 16 vCPUs (Intel Xeon).", "Together these used 50 vCPU-minutes."]}}